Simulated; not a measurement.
{"series": "Ions by the loss of Cl from HfCl3X, in the gas", "what_changes": "the ligand X", "about": "These values are gathered from the members' own records, and the series may have further members that aren't given here. A pair of members is compared in the methods that have both. The methods disagree on it if two put it in opposite orders, each by more than any stated margin, and it's otherwise too close to tell if one is within that margin. Signs are counted likewise. A percentage is null where the mean size is within the margin. Agreement between methods doesn't show that they're right.", "quantities": [{"quantity": "the threshold at 0 K of dissociative attachment, with the electron on what is lost, in eV", "methods_and_checks": ["A threshold is the least energy that an electron has to bring for the parts at rest, with no barrier or resonance calculated, and a negative one means that the step gives out energy. Single points in PySCF, in a triple-zeta basis with diffuse functions (quadruple zeta for CCSD(T)), on ωB97X-D3(BJ) structures, with a shared spin–orbit shift and, unless the value is vertical, zero-point energy. A member may never have been made. Each ion has the lowest form that any start reached. Other isomers weren't searched for, and may lie lower. Thresholds of attachment aren't checked against measurements."], "members": [{"member": "e⁻ + HfCpCl3 → HfCpCl2 + Cl⁻ (X = Cp)", "ωB97M-V": 1.47, "PBE0-D3(BJ)": 1.47, "r²SCAN-D4": 1.47, "B2GP-PLYP-D3(BJ)": 1.59}, {"member": "e⁻ + HfHCl3 → HfHCl2 + Cl⁻ (X = H)", "ωB97M-V": 1.82, "PBE0-D3(BJ)": 1.83, "r²SCAN-D4": 1.85, "B2GP-PLYP-D3(BJ)": 1.92, "CCSD(T)": 1.86}, {"member": "e⁻ + HfMeCl3 → HfMeCl2 + Cl⁻ (X = Me)", "ωB97M-V": 1.84, "PBE0-D3(BJ)": 1.84, "r²SCAN-D4": 1.86, "B2GP-PLYP-D3(BJ)": 1.95, "CCSD(T)": 1.88}, {"member": "e⁻ + HfEtCl3 → HfEtCl2 + Cl⁻ (X = Et)", "ωB97M-V": 1.87, "PBE0-D3(BJ)": 1.87, "r²SCAN-D4": 1.88, "B2GP-PLYP-D3(BJ)": 1.98, "CCSD(T)": 1.91}, {"member": "e⁻ + Hf(iPr)Cl3 → Hf(iPr)Cl2 + Cl⁻ (X = iPr, isopropyl)", "ωB97M-V": 1.85, "PBE0-D3(BJ)": 1.85, "r²SCAN-D4": 1.83, "B2GP-PLYP-D3(BJ)": 1.98, "CCSD(T)": 1.9}, {"member": "e⁻ + Hf(tBu)Cl3 → Hf(tBu)Cl2 + Cl⁻ (X = tBu, tert-butyl)", "ωB97M-V": 1.85, "PBE0-D3(BJ)": 1.82, "r²SCAN-D4": 1.81, "B2GP-PLYP-D3(BJ)": 1.97}, {"member": "e⁻ + Hf(CH2tBu)Cl3 → Hf(CH2tBu)Cl2 + Cl⁻ (X = CH2tBu, neopentyl)", "ωB97M-V": 1.82, "PBE0-D3(BJ)": 1.82, "r²SCAN-D4": 1.82, "B2GP-PLYP-D3(BJ)": 1.93}, {"member": "e⁻ + Hf(CH2SiMe3)Cl3 → Hf(CH2SiMe3)Cl2 + Cl⁻ (X = CH2SiMe3, trimethylsilylmethyl)", "ωB97M-V": 1.82, "PBE0-D3(BJ)": 1.83, "r²SCAN-D4": 1.83, "B2GP-PLYP-D3(BJ)": 1.94}, {"member": "e⁻ + Hf(CH2Ph)Cl3 → Hf(CH2Ph)Cl2 + Cl⁻ (X = CH2Ph, benzyl)", "note": "Hf(CH2Ph)Cl3 has 1 further Hf–C contact at a bonding distance (2.53 Å). Hf(CH2Ph)Cl2 has 2 further Hf–C contacts at a bonding distance (2.36, 2.43 Å).", "ωB97M-V": 1.54, "PBE0-D3(BJ)": 1.48, "r²SCAN-D4": 1.46, "B2GP-PLYP-D3(BJ)": 1.64}, {"member": "e⁻ + Hf(CF3)Cl3 → Hf(CF3)Cl2 + Cl⁻ (X = CF3, trifluoromethyl)", "ωB97M-V": 1.82, "PBE0-D3(BJ)": 1.84, "r²SCAN-D4": 1.86, "B2GP-PLYP-D3(BJ)": 1.93}, {"member": "e⁻ + Hf(vinyl)Cl3 → Hf(vinyl)Cl2 + Cl⁻ (X = vinyl, vinyl)", "note": "Hf(vinyl)Cl2 has 1 further Hf–C contact at a bonding distance (2.52 Å) and 1 further Hf–H contact at a bonding distance (2.27 Å).", "ωB97M-V": 1.66, "PBE0-D3(BJ)": 1.68, "r²SCAN-D4": 1.67, "B2GP-PLYP-D3(BJ)": 1.8, "CCSD(T)": 1.71}, {"member": "e⁻ + HfPhCl3 → HfPhCl2 + Cl⁻ (X = Ph)", "ωB97M-V": 1.81, "PBE0-D3(BJ)": 1.82, "r²SCAN-D4": 1.83, "B2GP-PLYP-D3(BJ)": 1.93}, {"member": "e⁻ + Hf(SiH3)Cl3 → Hf(SiH3)Cl2 + Cl⁻ (X = SiH3, silyl)", "ωB97M-V": 1.85, "PBE0-D3(BJ)": 1.87, "r²SCAN-D4": 1.9, "B2GP-PLYP-D3(BJ)": 1.96, "CCSD(T)": 1.89}, {"member": "e⁻ + Hf(SiMe3)Cl3 → Hf(SiMe3)Cl2 + Cl⁻ (X = SiMe3, trimethylsilyl)", "ωB97M-V": 1.95, "PBE0-D3(BJ)": 1.97, "r²SCAN-D4": 1.99, "B2GP-PLYP-D3(BJ)": 2.07}, {"member": "e⁻ + Hf(SiCl3)Cl3 → Hf(SiCl3)Cl2 + Cl⁻ (X = SiCl3, trichlorosilyl)", "ωB97M-V": 1.85, "PBE0-D3(BJ)": 1.88, "r²SCAN-D4": 1.9, "B2GP-PLYP-D3(BJ)": 1.98}, {"member": "e⁻ + Hf(GeH3)Cl3 → Hf(GeH3)Cl2 + Cl⁻ (X = GeH3, germyl)", "ωB97M-V": 1.83, "PBE0-D3(BJ)": 1.86, "r²SCAN-D4": 1.88, "B2GP-PLYP-D3(BJ)": 1.95, "CCSD(T)": 1.88}, {"member": "e⁻ + HfFCl3 → HfFCl2 + Cl⁻ (X = F)", "ωB97M-V": 1.67, "PBE0-D3(BJ)": 1.67, "r²SCAN-D4": 1.69, "B2GP-PLYP-D3(BJ)": 1.75, "CCSD(T)": 1.7}, {"member": "e⁻ + HfCl4 → HfCl3 + Cl⁻ (X = Cl)", "ωB97M-V": 1.64, "PBE0-D3(BJ)": 1.66, "r²SCAN-D4": 1.67, "B2GP-PLYP-D3(BJ)": 1.74, "CCSD(T)": 1.67}, {"member": "e⁻ + HfCl3Br → HfCl2Br + Cl⁻ (X = Br)", "ωB97M-V": 1.63, "PBE0-D3(BJ)": 1.66, "r²SCAN-D4": 1.67, "B2GP-PLYP-D3(BJ)": 1.75, "CCSD(T)": 1.67}, {"member": "e⁻ + HfCl3I → HfCl2I + Cl⁻ (X = I)", "ωB97M-V": 1.63, "PBE0-D3(BJ)": 1.66, "r²SCAN-D4": 1.67, "B2GP-PLYP-D3(BJ)": 1.75, "CCSD(T)": 1.67}, {"member": "e⁻ + HfCl3(NCO) → HfCl2(NCO) + Cl⁻ (X = NCO, isocyanato)", "ωB97M-V": 1.69, "PBE0-D3(BJ)": 1.71, "r²SCAN-D4": 1.71, "B2GP-PLYP-D3(BJ)": 1.8, "CCSD(T)": 1.72}, {"member": "e⁻ + HfCl3(NH2) → HfCl2(NH2) + Cl⁻ (X = NH2, amido)", "ωB97M-V": 1.7, "PBE0-D3(BJ)": 1.7, "r²SCAN-D4": 1.7, "B2GP-PLYP-D3(BJ)": 1.8, "CCSD(T)": 1.72}, {"member": "e⁻ + HfCl3(NHMe) → HfCl2(NHMe) + Cl⁻ (X = NHMe, methylamido)", "ωB97M-V": 1.73, "PBE0-D3(BJ)": 1.72, "r²SCAN-D4": 1.72, "B2GP-PLYP-D3(BJ)": 1.83, "CCSD(T)": 1.75}, {"member": "e⁻ + HfCl3(NHtBu) → HfCl2(NHtBu) + Cl⁻ (X = NHtBu, tert-butylamido)", "ωB97M-V": 1.76, "PBE0-D3(BJ)": 1.75, "r²SCAN-D4": 1.73, "B2GP-PLYP-D3(BJ)": 1.86}, {"member": "e⁻ + HfCl3(NMe2) → HfCl2(NMe2) + Cl⁻ (X = NMe2, dimethylamido)", "ωB97M-V": 1.73, "PBE0-D3(BJ)": 1.72, "r²SCAN-D4": 1.72, "B2GP-PLYP-D3(BJ)": 1.82, "CCSD(T)": 1.75}, {"member": "e⁻ + HfCl3(NEtMe) → HfCl2(NEtMe) + Cl⁻ (X = NEtMe, ethylmethylamido)", "ωB97M-V": 1.77, "PBE0-D3(BJ)": 1.76, "r²SCAN-D4": 1.75, "B2GP-PLYP-D3(BJ)": 1.87}, {"member": "e⁻ + HfCl3(NEt2) → HfCl2(NEt2) + Cl⁻ (X = NEt2, diethylamido)", "ωB97M-V": 1.76, "PBE0-D3(BJ)": 1.75, "r²SCAN-D4": 1.75, "B2GP-PLYP-D3(BJ)": 1.87}, {"member": "e⁻ + HfCl3(NiPr2) → HfCl2(NiPr2) + Cl⁻ (X = NiPr2, diisopropylamido)", "ωB97M-V": 1.83, "PBE0-D3(BJ)": 1.81, "r²SCAN-D4": 1.81, "B2GP-PLYP-D3(BJ)": 1.94}, {"member": "e⁻ + HfCl3(NC4H8) → HfCl2(NC4H8) + Cl⁻ (X = NC4H8, pyrrolidino)", "ωB97M-V": 1.75, "PBE0-D3(BJ)": 1.74, "r²SCAN-D4": 1.73, "B2GP-PLYP-D3(BJ)": 1.85}, {"member": "e⁻ + HfCl3(NSi2H6) → HfCl2(NSi2H6) + Cl⁻ (X = NSi2H6, disilylamido)", "note": "HfCl3(NSi2H6) has 1 further Hf–Si contact at a bonding distance (2.94 Å).", "ωB97M-V": 1.71, "PBE0-D3(BJ)": 1.71, "r²SCAN-D4": 1.71, "B2GP-PLYP-D3(BJ)": 1.83, "CCSD(T)": 1.74}, {"member": "e⁻ + HfCl3(hmds) → HfCl2(hmds) + Cl⁻ (X = hmds, bis(trimethylsilyl)amido)", "ωB97M-V": 1.68, "PBE0-D3(BJ)": 1.67, "r²SCAN-D4": 1.66, "B2GP-PLYP-D3(BJ)": 1.8}, {"member": "e⁻ + HfCl3(OH) → HfCl2(OH) + Cl⁻ (X = OH, hydroxo)", "ωB97M-V": 1.7, "PBE0-D3(BJ)": 1.7, "r²SCAN-D4": 1.7, "B2GP-PLYP-D3(BJ)": 1.78, "CCSD(T)": 1.72}, {"member": "e⁻ + HfCl3(OMe) → HfCl2(OMe) + Cl⁻ (X = OMe, methoxo)", "ωB97M-V": 1.72, "PBE0-D3(BJ)": 1.72, "r²SCAN-D4": 1.72, "B2GP-PLYP-D3(BJ)": 1.81, "CCSD(T)": 1.75}, {"member": "e⁻ + HfCl3(OEt) → HfCl2(OEt) + Cl⁻ (X = OEt, ethoxo)", "ωB97M-V": 1.72, "PBE0-D3(BJ)": 1.72, "r²SCAN-D4": 1.72, "B2GP-PLYP-D3(BJ)": 1.82, "CCSD(T)": 1.75}, {"member": "e⁻ + HfCl3(OiPr) → HfCl2(OiPr) + Cl⁻ (X = OiPr, isopropoxo)", "ωB97M-V": 1.73, "PBE0-D3(BJ)": 1.73, "r²SCAN-D4": 1.73, "B2GP-PLYP-D3(BJ)": 1.83}, {"member": "e⁻ + HfCl3(OtBu) → HfCl2(OtBu) + Cl⁻ (X = OtBu, tert-butoxo)", "ωB97M-V": 1.74, "PBE0-D3(BJ)": 1.74, "r²SCAN-D4": 1.74, "B2GP-PLYP-D3(BJ)": 1.84}, {"member": "e⁻ + HfCl3(OCH2CF3) → HfCl2(OCH2CF3) + Cl⁻ (X = OCH2CF3, 2,2,2-trifluoroethoxo)", "ωB97M-V": 1.7, "PBE0-D3(BJ)": 1.7, "r²SCAN-D4": 1.7, "B2GP-PLYP-D3(BJ)": 1.79}, {"member": "e⁻ + HfCl3(OPh) → HfCl2(OPh) + Cl⁻ (X = OPh, phenoxo)", "ωB97M-V": 1.71, "PBE0-D3(BJ)": 1.71, "r²SCAN-D4": 1.71, "B2GP-PLYP-D3(BJ)": 1.81}, {"member": "e⁻ + HfCl3(OSiH3) → HfCl2(OSiH3) + Cl⁻ (X = OSiH3, siloxo)", "ωB97M-V": 1.71, "PBE0-D3(BJ)": 1.71, "r²SCAN-D4": 1.71, "B2GP-PLYP-D3(BJ)": 1.81, "CCSD(T)": 1.74}, {"member": "e⁻ + HfCl3(OSiMe3) → HfCl2(OSiMe3) + Cl⁻ (X = OSiMe3, trimethylsiloxo)", "ωB97M-V": 1.74, "PBE0-D3(BJ)": 1.75, "r²SCAN-D4": 1.74, "B2GP-PLYP-D3(BJ)": 1.84}, {"member": "e⁻ + HfCl3(SMe) → HfCl2(SMe) + Cl⁻ (X = SMe, methanethiolato)", "ωB97M-V": 1.74, "PBE0-D3(BJ)": 1.74, "r²SCAN-D4": 1.75, "B2GP-PLYP-D3(BJ)": 1.86, "CCSD(T)": 1.76}, {"member": "e⁻ + HfCl3(StBu) → HfCl2(StBu) + Cl⁻ (X = StBu, tert-butanethiolato)", "ωB97M-V": 1.73, "PBE0-D3(BJ)": 1.74, "r²SCAN-D4": 1.73, "B2GP-PLYP-D3(BJ)": 1.85}, {"member": "e⁻ + HfCl3(O2CH) → HfCl2(O2CH) + Cl⁻ (X = O2CH, formato)", "ωB97M-V": 1.59, "PBE0-D3(BJ)": 1.61, "r²SCAN-D4": 1.63, "B2GP-PLYP-D3(BJ)": 1.73, "CCSD(T)": 1.66}, {"member": "e⁻ + HfCl3(OAc) → HfCl2(OAc) + Cl⁻ (X = OAc, acetato)", "ωB97M-V": 1.62, "PBE0-D3(BJ)": 1.63, "r²SCAN-D4": 1.65, "B2GP-PLYP-D3(BJ)": 1.75, "CCSD(T)": 1.69}, {"member": "e⁻ + HfCl3(acac) → HfCl2(acac) + Cl⁻ (X = acac, acetylacetonato)", "ωB97M-V": 0.83, "PBE0-D3(BJ)": 0.69, "r²SCAN-D4": 0.64, "B2GP-PLYP-D3(BJ)": 0.9}, {"member": "e⁻ + HfCl3(Me-amd) → HfCl2(Me-amd) + Cl⁻ (X = Me-amd, N,N'-dimethylacetamidinato)", "ωB97M-V": 1.66, "PBE0-D3(BJ)": 1.63, "r²SCAN-D4": 1.62, "B2GP-PLYP-D3(BJ)": 1.77}, {"member": "e⁻ + HfCl3(dmp) → HfCl2(dmp) + Cl⁻ (X = dmp, 3-dimethylaminopropyl)", "ωB97M-V": 1.8, "PBE0-D3(BJ)": 1.78, "r²SCAN-D4": 1.76, "B2GP-PLYP-D3(BJ)": 1.91}], "agreement": {"margin": 0.05, "all methods": {"on_each_member's_sign": {"agree": 47, "disagree": 0}, "on_each_pair's_order": {"agree": 637, "disagree": 0, "too_close_to_tell": 444}}, "PBE0-D3(BJ) against ωB97M-V": {"on_each_member's_sign": {"agree": 47, "disagree": 0}, "on_each_pair's_order": {"agree": 688, "disagree": 0, "too_close_to_tell": 393}, "mean_difference": -0.00106, "mean_absolute_difference_as_percent_of_the_mean_size": 0.9, "mean_absolute_difference_in_changes_between_members_as_percent_of_their_mean_size": 17.3}, "r²SCAN-D4 against ωB97M-V": {"on_each_member's_sign": {"agree": 47, "disagree": 0}, "on_each_pair's_order": {"agree": 656, "disagree": 0, "too_close_to_tell": 425}, "mean_difference": 0.000213, "mean_absolute_difference_as_percent_of_the_mean_size": 1.4, "mean_absolute_difference_in_changes_between_members_as_percent_of_their_mean_size": 27.0}, "B2GP-PLYP-D3(BJ) against ωB97M-V": {"on_each_member's_sign": {"agree": 47, "disagree": 0}, "on_each_pair's_order": {"agree": 699, "disagree": 0, "too_close_to_tell": 382}, "mean_difference": 0.109, "mean_absolute_difference_as_percent_of_the_mean_size": 6.3, "mean_absolute_difference_in_changes_between_members_as_percent_of_their_mean_size": 11.9}, "CCSD(T) against ωB97M-V": {"on_each_member's_sign": {"agree": 23, "disagree": 0}, "on_each_pair's_order": {"agree": 139, "disagree": 0, "too_close_to_tell": 114}, "mean_difference": 0.0365, "mean_absolute_difference_as_percent_of_the_mean_size": 2.1, "mean_absolute_difference_in_changes_between_members_as_percent_of_their_mean_size": 16.5}}}, {"quantity": "the threshold at 0 K of dissociative ionisation, in eV", "methods_and_checks": ["A threshold is the least energy that an electron has to bring for the parts at rest, with no barrier or resonance calculated, and a negative one means that the step gives out energy. Single points in PySCF, in a triple-zeta basis with diffuse functions (quadruple zeta for CCSD(T)), on ωB97X-D3(BJ) structures, with a shared spin–orbit shift and, unless the value is vertical, zero-point energy. A member may never have been made. Each ion has the lowest form that any start reached. Other isomers weren't searched for, and may lie lower. The check that follows covers only the members that are marked as within it. On 16 measured thresholds of dissociative ionisation (of halomethanes, three hydrides and three carbonyls), ωB97M-V is off by a mean of 0.25 eV (2.1%), which passes the limit of 3% that was set beforehand, as do its trends."], "members": [{"member": "e⁻ + HfCpCl3 → HfCpCl2⁺ + Cl + 2 e⁻ (X = Cp)", "ωB97M-V": 11.78, "PBE0-D3(BJ)": 11.73, "r²SCAN-D4": 11.85, "B2GP-PLYP-D3(BJ)": 11.82}, {"member": "e⁻ + HfHCl3 → HfHCl2⁺ + Cl + 2 e⁻ (X = H)", "ωB97M-V": 12.98, "PBE0-D3(BJ)": 12.9, "r²SCAN-D4": 13.01, "B2GP-PLYP-D3(BJ)": 12.98, "CCSD(T)": 12.97}, {"member": "e⁻ + HfMeCl3 → HfMeCl2⁺ + Cl + 2 e⁻ (X = Me)", "ωB97M-V": 12.68, "PBE0-D3(BJ)": 12.58, "r²SCAN-D4": 12.67, "B2GP-PLYP-D3(BJ)": 12.69, "CCSD(T)": 12.69}, {"member": "e⁻ + HfEtCl3 → HfEtCl2⁺ (rearranged) + Cl + 2 e⁻ (X = Et)", "note": "HfEtCl2⁺ has 1 new Hf–C contact at a bonding distance (2.52 Å) and 1 new Hf–H contact at a bonding distance (2.15 Å). So this value isn't comparable with an intact ion's.", "ωB97M-V": 12.16, "PBE0-D3(BJ)": 12.08, "r²SCAN-D4": 12.16, "B2GP-PLYP-D3(BJ)": 12.17, "CCSD(T)": 12.17}, {"member": "e⁻ + Hf(iPr)Cl3 → Hf(iPr)Cl2⁺ + Cl + 2 e⁻ (X = iPr, isopropyl)", "ωB97M-V": 12.02, "PBE0-D3(BJ)": 11.95, "r²SCAN-D4": 12.01, "B2GP-PLYP-D3(BJ)": 12.03, "CCSD(T)": 12.03}, {"member": "e⁻ + Hf(tBu)Cl3 → Hf(tBu)Cl2⁺ + Cl + 2 e⁻ (X = tBu, tert-butyl)", "ωB97M-V": 11.92, "PBE0-D3(BJ)": 11.82, "r²SCAN-D4": 11.89, "B2GP-PLYP-D3(BJ)": 11.91}, {"member": "e⁻ + Hf(CH2tBu)Cl3 → Hf(CH2tBu)Cl2⁺ (rearranged) + Cl + 2 e⁻ (X = CH2tBu, neopentyl)", "note": "Hf(CH2tBu)Cl2⁺ has 3 new Hf–C contacts at a bonding distance (2.45, 2.62, 2.66 Å) and 2 new Hf–H contacts at a bonding distance (2.25, 2.27 Å). So this value isn't comparable with an intact ion's.", "ωB97M-V": 11.54, "PBE0-D3(BJ)": 11.44, "r²SCAN-D4": 11.48, "B2GP-PLYP-D3(BJ)": 11.48}, {"member": "e⁻ + Hf(CH2SiMe3)Cl3 → Hf(CH2SiMe3)Cl2⁺ (rearranged) + Cl + 2 e⁻ (X = CH2SiMe3, trimethylsilylmethyl)", "note": "Hf(CH2SiMe3)Cl2⁺ has 1 new Hf–Si contact at a bonding distance (2.82 Å), 1 new Hf–C contact at a bonding distance (2.30 Å) and 1 new Hf–H contact at a bonding distance (2.36 Å). So this value isn't comparable with an intact ion's.", "ωB97M-V": 11.13, "PBE0-D3(BJ)": 11.02, "r²SCAN-D4": 11.09, "B2GP-PLYP-D3(BJ)": 11.09}, {"member": "e⁻ + Hf(CH2Ph)Cl3 → Hf(CH2Ph)Cl2⁺ (rearranged) + Cl + 2 e⁻ (X = CH2Ph, benzyl)", "note": "Hf(CH2Ph)Cl3 has 1 further Hf–C contact at a bonding distance (2.53 Å). Hf(CH2Ph)Cl2⁺ has 4 new Hf–C contacts at a bonding distance (2.51, 2.53, 2.62 Å). So this value isn't comparable with an intact ion's.", "ωB97M-V": 10.72, "PBE0-D3(BJ)": 10.71, "r²SCAN-D4": 10.8, "B2GP-PLYP-D3(BJ)": 10.7}, {"member": "e⁻ + Hf(CF3)Cl3 → Hf(CF3)Cl2⁺ (rearranged) + Cl + 2 e⁻ (X = CF3, trifluoromethyl)", "note": "Hf(CF3)Cl2⁺ has 1 stretched or broken C–F bond (3.39 Å) and 1 new Hf–F contact at a bonding distance (1.87 Å). So this value isn't comparable with an intact ion's.", "ωB97M-V": 11.01, "PBE0-D3(BJ)": 11.12, "r²SCAN-D4": 11.11, "B2GP-PLYP-D3(BJ)": 11.0}, {"member": "e⁻ + Hf(vinyl)Cl3 → Hf(vinyl)Cl2⁺ + Cl + 2 e⁻ (X = vinyl, vinyl)", "ωB97M-V": 12.16, "PBE0-D3(BJ)": 12.12, "r²SCAN-D4": 12.18, "B2GP-PLYP-D3(BJ)": 12.2, "CCSD(T)": 12.19}, {"member": "e⁻ + HfPhCl3 → HfPhCl2⁺ (rearranged) + Cl + 2 e⁻ (X = Ph)", "note": "HfPhCl2⁺ has 1 new Hf–C contact at a bonding distance (2.44 Å) and 1 new Hf–H contact at a bonding distance (2.22 Å). So this value isn't comparable with an intact ion's.", "ωB97M-V": 12.02, "PBE0-D3(BJ)": 11.94, "r²SCAN-D4": 11.99, "B2GP-PLYP-D3(BJ)": 12.02}, {"member": "e⁻ + Hf(SiH3)Cl3 → Hf(SiH3)Cl2⁺ + Cl + 2 e⁻ (X = SiH3, silyl)", "ωB97M-V": 12.76, "PBE0-D3(BJ)": 12.67, "r²SCAN-D4": 12.78, "B2GP-PLYP-D3(BJ)": 12.73, "CCSD(T)": 12.76}, {"member": "e⁻ + Hf(SiMe3)Cl3 → Hf(SiMe3)Cl2⁺ (rearranged) + Cl + 2 e⁻ (X = SiMe3, trimethylsilyl)", "note": "Hf(SiMe3)Cl2⁺ has 1 new Hf–C contact at a bonding distance (2.27 Å). So this value isn't comparable with an intact ion's.", "ωB97M-V": 11.6, "PBE0-D3(BJ)": 11.55, "r²SCAN-D4": 11.59, "B2GP-PLYP-D3(BJ)": 11.62}, {"member": "e⁻ + Hf(SiCl3)Cl3 → Hf(SiCl3)Cl2⁺ (rearranged) + Cl + 2 e⁻ (X = SiCl3, trichlorosilyl)", "note": "Hf(SiCl3)Cl2⁺ has 1 stretched or broken Si–Cl bond (3.56 Å) and 1 new Hf–Cl contact at a bonding distance (2.29 Å). So this value isn't comparable with an intact ion's.", "ωB97M-V": 11.48, "PBE0-D3(BJ)": 11.5, "r²SCAN-D4": 11.54, "B2GP-PLYP-D3(BJ)": 11.41}, {"member": "e⁻ + Hf(GeH3)Cl3 → Hf(GeH3)Cl2⁺ + Cl + 2 e⁻ (X = GeH3, germyl)", "ωB97M-V": 12.79, "PBE0-D3(BJ)": 12.69, "r²SCAN-D4": 12.81, "B2GP-PLYP-D3(BJ)": 12.77, "CCSD(T)": 12.79}, {"member": "e⁻ + HfFCl3 → HfFCl2⁺ + Cl + 2 e⁻ (X = F)", "ωB97M-V": 13.11, "PBE0-D3(BJ)": 13.05, "r²SCAN-D4": 13.13, "B2GP-PLYP-D3(BJ)": 13.13, "CCSD(T)": 13.11}, {"member": "e⁻ + HfCl4 → HfCl3⁺ + Cl + 2 e⁻ (X = Cl)", "ωB97M-V": 13.0, "PBE0-D3(BJ)": 12.93, "r²SCAN-D4": 13.02, "B2GP-PLYP-D3(BJ)": 13.01, "CCSD(T)": 13.0}, {"member": "e⁻ + HfCl3Br → HfCl2Br⁺ + Cl + 2 e⁻ (X = Br)", "ωB97M-V": 12.94, "PBE0-D3(BJ)": 12.86, "r²SCAN-D4": 12.95, "B2GP-PLYP-D3(BJ)": 12.93, "CCSD(T)": 12.93}, {"member": "e⁻ + HfCl3I → HfCl2I⁺ + Cl + 2 e⁻ (X = I)", "ωB97M-V": 12.85, "PBE0-D3(BJ)": 12.75, "r²SCAN-D4": 12.84, "B2GP-PLYP-D3(BJ)": 12.8, "CCSD(T)": 12.8}, {"member": "e⁻ + HfCl3(NCO) → HfCl2(NCO)⁺ + Cl + 2 e⁻ (X = NCO, isocyanato)", "ωB97M-V": 12.83, "PBE0-D3(BJ)": 12.76, "r²SCAN-D4": 12.84, "B2GP-PLYP-D3(BJ)": 12.84, "CCSD(T)": 12.82}, {"member": "e⁻ + HfCl3(NH2) → HfCl2(NH2)⁺ + Cl + 2 e⁻ (X = NH2, amido)", "ωB97M-V": 12.37, "PBE0-D3(BJ)": 12.3, "r²SCAN-D4": 12.38, "B2GP-PLYP-D3(BJ)": 12.38, "CCSD(T)": 12.37}, {"member": "e⁻ + HfCl3(NHMe) → HfCl2(NHMe)⁺ + Cl + 2 e⁻ (X = NHMe, methylamido)", "ωB97M-V": 12.23, "PBE0-D3(BJ)": 12.14, "r²SCAN-D4": 12.22, "B2GP-PLYP-D3(BJ)": 12.22, "CCSD(T)": 12.2}, {"member": "e⁻ + HfCl3(NHtBu) → HfCl2(NHtBu)⁺ (rearranged) + Cl + 2 e⁻ (X = NHtBu, tert-butylamido)", "note": "HfCl2(NHtBu)⁺ has 1 new Hf–C contact at a bonding distance (2.39 Å) and 2 new Hf–H contacts at a bonding distance (2.32, 2.33 Å). So this value isn't comparable with an intact ion's.", "ωB97M-V": 11.72, "PBE0-D3(BJ)": 11.63, "r²SCAN-D4": 11.71, "B2GP-PLYP-D3(BJ)": 11.72}, {"member": "e⁻ + HfCl3(NMe2) → HfCl2(NMe2)⁺ + Cl + 2 e⁻ (X = NMe2, dimethylamido)", "ωB97M-V": 12.12, "PBE0-D3(BJ)": 12.03, "r²SCAN-D4": 12.12, "B2GP-PLYP-D3(BJ)": 12.09, "CCSD(T)": 12.08}, {"member": "e⁻ + HfCl3(NEtMe) → HfCl2(NEtMe)⁺ (rearranged) + Cl + 2 e⁻ (X = NEtMe, ethylmethylamido)", "note": "HfCl2(NEtMe)⁺ has 2 new Hf–C contacts at a bonding distance (2.43, 2.62 Å) and 1 new Hf–H contact at a bonding distance (2.36 Å). So this value isn't comparable with an intact ion's.", "ωB97M-V": 11.76, "PBE0-D3(BJ)": 11.66, "r²SCAN-D4": 11.74, "B2GP-PLYP-D3(BJ)": 11.75}, {"member": "e⁻ + HfCl3(NEt2) → HfCl2(NEt2)⁺ (rearranged) + Cl + 2 e⁻ (X = NEt2, diethylamido)", "note": "HfCl2(NEt2)⁺ has 1 new Hf–C contact at a bonding distance (2.44 Å) and 1 new Hf–H contact at a bonding distance (2.36 Å). So this value isn't comparable with an intact ion's.", "ωB97M-V": 11.64, "PBE0-D3(BJ)": 11.55, "r²SCAN-D4": 11.63, "B2GP-PLYP-D3(BJ)": 11.63}, {"member": "e⁻ + HfCl3(NiPr2) → HfCl2(NiPr2)⁺ (rearranged) + Cl + 2 e⁻ (X = NiPr2, diisopropylamido)", "note": "HfCl2(NiPr2)⁺ has 1 new Hf–C contact at a bonding distance (2.42 Å) and 2 new Hf–H contacts at a bonding distance (2.34, 2.35 Å). So this value isn't comparable with an intact ion's.", "ωB97M-V": 11.5, "PBE0-D3(BJ)": 11.39, "r²SCAN-D4": 11.48, "B2GP-PLYP-D3(BJ)": 11.49}, {"member": "e⁻ + HfCl3(NC4H8) → HfCl2(NC4H8)⁺ + Cl + 2 e⁻ (X = NC4H8, pyrrolidino)", "ωB97M-V": 12.02, "PBE0-D3(BJ)": 11.92, "r²SCAN-D4": 12.01, "B2GP-PLYP-D3(BJ)": 11.98}, {"member": "e⁻ + HfCl3(NSi2H6) → HfCl2(NSi2H6)⁺ (rearranged) + Cl + 2 e⁻ (X = NSi2H6, disilylamido)", "note": "HfCl3(NSi2H6) has 1 further Hf–Si contact at a bonding distance (2.94 Å). HfCl2(NSi2H6)⁺ has 2 new Hf–H contacts at a bonding distance (2.07, 2.08 Å). So this value isn't comparable with an intact ion's.", "ωB97M-V": 11.56, "PBE0-D3(BJ)": 11.49, "r²SCAN-D4": 11.58, "B2GP-PLYP-D3(BJ)": 11.54, "CCSD(T)": 11.57}, {"member": "e⁻ + HfCl3(hmds) → HfCl2(hmds)⁺ (rearranged) + Cl + 2 e⁻ (X = hmds, bis(trimethylsilyl)amido)", "note": "HfCl2(hmds)⁺ has 2 new Hf–C contacts at a bonding distance (2.44 Å). So this value isn't comparable with an intact ion's.", "ωB97M-V": 10.69, "PBE0-D3(BJ)": 10.57, "r²SCAN-D4": 10.64, "B2GP-PLYP-D3(BJ)": 10.68}, {"member": "e⁻ + HfCl3(OH) → HfCl2(OH)⁺ + Cl + 2 e⁻ (X = OH, hydroxo)", "ωB97M-V": 12.62, "PBE0-D3(BJ)": 12.55, "r²SCAN-D4": 12.64, "B2GP-PLYP-D3(BJ)": 12.63, "CCSD(T)": 12.62}, {"member": "e⁻ + HfCl3(OMe) → HfCl2(OMe)⁺ + Cl + 2 e⁻ (X = OMe, methoxo)", "ωB97M-V": 12.42, "PBE0-D3(BJ)": 12.34, "r²SCAN-D4": 12.42, "B2GP-PLYP-D3(BJ)": 12.41, "CCSD(T)": 12.41}, {"member": "e⁻ + HfCl3(OEt) → HfCl2(OEt)⁺ + Cl + 2 e⁻ (X = OEt, ethoxo)", "ωB97M-V": 12.34, "PBE0-D3(BJ)": 12.26, "r²SCAN-D4": 12.33, "B2GP-PLYP-D3(BJ)": 12.32, "CCSD(T)": 12.33}, {"member": "e⁻ + HfCl3(OiPr) → HfCl2(OiPr)⁺ + Cl + 2 e⁻ (X = OiPr, isopropoxo)", "ωB97M-V": 12.28, "PBE0-D3(BJ)": 12.2, "r²SCAN-D4": 12.27, "B2GP-PLYP-D3(BJ)": 12.26}, {"member": "e⁻ + HfCl3(OtBu) → HfCl2(OtBu)⁺ + Cl + 2 e⁻ (X = OtBu, tert-butoxo)", "ωB97M-V": 12.25, "PBE0-D3(BJ)": 12.16, "r²SCAN-D4": 12.23, "B2GP-PLYP-D3(BJ)": 12.22}, {"member": "e⁻ + HfCl3(OCH2CF3) → HfCl2(OCH2CF3)⁺ (rearranged) + Cl + 2 e⁻ (X = OCH2CF3, 2,2,2-trifluoroethoxo)", "note": "HfCl2(OCH2CF3)⁺ has 1 new Hf–F contact at a bonding distance (2.12 Å). So this value isn't comparable with an intact ion's.", "ωB97M-V": 11.93, "PBE0-D3(BJ)": 11.94, "r²SCAN-D4": 11.9, "B2GP-PLYP-D3(BJ)": 11.97}, {"member": "e⁻ + HfCl3(OPh) → HfCl2(OPh)⁺ + Cl + 2 e⁻ (X = OPh, phenoxo)", "ωB97M-V": 12.43, "PBE0-D3(BJ)": 12.33, "r²SCAN-D4": 12.39, "B2GP-PLYP-D3(BJ)": 12.4}, {"member": "e⁻ + HfCl3(OSiH3) → HfCl2(OSiH3)⁺ + Cl + 2 e⁻ (X = OSiH3, siloxo)", "ωB97M-V": 12.56, "PBE0-D3(BJ)": 12.48, "r²SCAN-D4": 12.58, "B2GP-PLYP-D3(BJ)": 12.56, "CCSD(T)": 12.56}, {"member": "e⁻ + HfCl3(OSiMe3) → HfCl2(OSiMe3)⁺ (rearranged) + Cl + 2 e⁻ (X = OSiMe3, trimethylsiloxo)", "note": "HfCl2(OSiMe3)⁺ has 1 new Hf–Si contact at a bonding distance (2.76 Å) and 1 new Hf–C contact at a bonding distance (2.32 Å). So this value isn't comparable with an intact ion's.", "ωB97M-V": 11.79, "PBE0-D3(BJ)": 11.7, "r²SCAN-D4": 11.78, "B2GP-PLYP-D3(BJ)": 11.78}, {"member": "e⁻ + HfCl3(SMe) → HfCl2(SMe)⁺ (rearranged) + Cl + 2 e⁻ (X = SMe, methanethiolato)", "note": "HfCl2(SMe)⁺ has 1 new Hf–H contact at a bonding distance (2.32 Å). So this value isn't comparable with an intact ion's.", "ωB97M-V": 12.49, "PBE0-D3(BJ)": 12.41, "r²SCAN-D4": 12.49, "B2GP-PLYP-D3(BJ)": 12.49, "CCSD(T)": 12.48}, {"member": "e⁻ + HfCl3(StBu) → HfCl2(StBu)⁺ (rearranged) + Cl + 2 e⁻ (X = StBu, tert-butanethiolato)", "note": "HfCl2(StBu)⁺ has 1 new Hf–C contact at a bonding distance (2.36 Å) and 2 new Hf–H contacts at a bonding distance (2.24, 2.34 Å). So this value isn't comparable with an intact ion's.", "ωB97M-V": 11.68, "PBE0-D3(BJ)": 11.59, "r²SCAN-D4": 11.66, "B2GP-PLYP-D3(BJ)": 11.66}, {"member": "e⁻ + HfCl3(O2CH) → HfCl2(O2CH)⁺ + Cl + 2 e⁻ (X = O2CH, formato)", "ωB97M-V": 11.84, "PBE0-D3(BJ)": 11.78, "r²SCAN-D4": 11.87, "B2GP-PLYP-D3(BJ)": 11.86, "CCSD(T)": 11.86}, {"member": "e⁻ + HfCl3(OAc) → HfCl2(OAc)⁺ + Cl + 2 e⁻ (X = OAc, acetato)", "ωB97M-V": 11.53, "PBE0-D3(BJ)": 11.45, "r²SCAN-D4": 11.54, "B2GP-PLYP-D3(BJ)": 11.55, "CCSD(T)": 11.57}, {"member": "e⁻ + HfCl3(acac) → HfCl2(acac)⁺ + Cl + 2 e⁻ (X = acac, acetylacetonato)", "ωB97M-V": 10.43, "PBE0-D3(BJ)": 10.35, "r²SCAN-D4": 10.42, "B2GP-PLYP-D3(BJ)": 10.43}, {"member": "e⁻ + HfCl3(Me-amd) → HfCl2(Me-amd)⁺ + Cl + 2 e⁻ (X = Me-amd, N,N'-dimethylacetamidinato)", "ωB97M-V": 10.66, "PBE0-D3(BJ)": 10.56, "r²SCAN-D4": 10.63, "B2GP-PLYP-D3(BJ)": 10.63}, {"member": "e⁻ + HfCl3(dmp) → HfCl2(dmp)⁺ + Cl + 2 e⁻ (X = dmp, 3-dimethylaminopropyl)", "ωB97M-V": 10.58, "PBE0-D3(BJ)": 10.45, "r²SCAN-D4": 10.52, "B2GP-PLYP-D3(BJ)": 10.53}], "agreement": {"margin": 0.05, "all methods": {"on_each_member's_sign": {"agree": 47, "disagree": 0}, "on_each_pair's_order": {"agree": 1018, "disagree": 3, "too_close_to_tell": 60}}, "PBE0-D3(BJ) against ωB97M-V": {"on_each_member's_sign": {"agree": 47, "disagree": 0}, "on_each_pair's_order": {"agree": 1030, "disagree": 2, "too_close_to_tell": 49}, "mean_difference": -0.0749, "mean_absolute_difference_as_percent_of_the_mean_size": 0.7, "mean_absolute_difference_in_changes_between_members_as_percent_of_their_mean_size": 4.6}, "r²SCAN-D4 against ωB97M-V": {"on_each_member's_sign": {"agree": 47, "disagree": 0}, "on_each_pair's_order": {"agree": 1029, "disagree": 1, "too_close_to_tell": 51}, "mean_difference": 0.0, "mean_absolute_difference_as_percent_of_the_mean_size": 0.2, "mean_absolute_difference_in_changes_between_members_as_percent_of_their_mean_size": 4.5}, "B2GP-PLYP-D3(BJ) against ωB97M-V": {"on_each_member's_sign": {"agree": 47, "disagree": 0}, "on_each_pair's_order": {"agree": 1032, "disagree": 0, "too_close_to_tell": 49}, "mean_difference": -0.00872, "mean_absolute_difference_as_percent_of_the_mean_size": 0.2, "mean_absolute_difference_in_changes_between_members_as_percent_of_their_mean_size": 3.5}, "CCSD(T) against ωB97M-V": {"on_each_member's_sign": {"agree": 23, "disagree": 0}, "on_each_pair's_order": {"agree": 237, "disagree": 0, "too_close_to_tell": 16}, "mean_difference": -0.00217, "mean_absolute_difference_as_percent_of_the_mean_size": 0.1, "mean_absolute_difference_in_changes_between_members_as_percent_of_their_mean_size": 4.2}}}, {"quantity": "the threshold at 0 K of dissociative attachment, with the electron on what remains, in eV", "methods_and_checks": ["A threshold is the least energy that an electron has to bring for the parts at rest, with no barrier or resonance calculated, and a negative one means that the step gives out energy. Single points in PySCF, in a triple-zeta basis with diffuse functions (quadruple zeta for CCSD(T)), on ωB97X-D3(BJ) structures, with a shared spin–orbit shift and, unless the value is vertical, zero-point energy. A member may never have been made. Each ion has the lowest form that any start reached. Other isomers weren't searched for, and may lie lower. Thresholds of attachment aren't checked against measurements."], "members": [{"member": "e⁻ + HfCpCl3 → HfCpCl2⁻ + Cl (X = Cp)", "note": "The methods disagree on the spin of HfCpCl2⁻: the triplet is lower in r²SCAN-D4, by up to 0.02 eV. The relaxed HfCpCl2⁻ is taken as the singlet in every method.", "ωB97M-V": 4.33, "PBE0-D3(BJ)": 4.32, "r²SCAN-D4": 4.37, "B2GP-PLYP-D3(BJ)": 4.33}, {"member": "e⁻ + HfHCl3 → HfHCl2⁻ + Cl (X = H)", "ωB97M-V": 4.36, "PBE0-D3(BJ)": 4.34, "r²SCAN-D4": 4.38, "B2GP-PLYP-D3(BJ)": 4.37, "CCSD(T)": 4.19}, {"member": "e⁻ + HfMeCl3 → HfMeCl2⁻ + Cl (X = Me)", "ωB97M-V": 4.39, "PBE0-D3(BJ)": 4.44, "r²SCAN-D4": 4.58, "B2GP-PLYP-D3(BJ)": 4.39, "CCSD(T)": 4.21}, {"member": "e⁻ + HfEtCl3 → HfEtCl2⁻ + Cl (X = Et)", "ωB97M-V": 4.41, "PBE0-D3(BJ)": 4.47, "r²SCAN-D4": 4.6, "B2GP-PLYP-D3(BJ)": 4.42, "CCSD(T)": 4.23}, {"member": "e⁻ + Hf(iPr)Cl3 → Hf(iPr)Cl2⁻ + Cl (X = iPr, isopropyl)", "ωB97M-V": 4.46, "PBE0-D3(BJ)": 4.53, "r²SCAN-D4": 4.66, "B2GP-PLYP-D3(BJ)": 4.49, "CCSD(T)": 4.28}, {"member": "e⁻ + Hf(tBu)Cl3 → Hf(tBu)Cl2⁻ + Cl (X = tBu, tert-butyl)", "ωB97M-V": 4.47, "PBE0-D3(BJ)": 4.56, "r²SCAN-D4": 4.69, "B2GP-PLYP-D3(BJ)": 4.52}, {"member": "e⁻ + Hf(CH2tBu)Cl3 → Hf(CH2tBu)Cl2⁻ + Cl (X = CH2tBu, neopentyl)", "ωB97M-V": 4.35, "PBE0-D3(BJ)": 4.42, "r²SCAN-D4": 4.52, "B2GP-PLYP-D3(BJ)": 4.37}, {"member": "e⁻ + Hf(CH2SiMe3)Cl3 → Hf(CH2SiMe3)Cl2⁻ + Cl (X = CH2SiMe3, trimethylsilylmethyl)", "ωB97M-V": 4.3, "PBE0-D3(BJ)": 4.38, "r²SCAN-D4": 4.48, "B2GP-PLYP-D3(BJ)": 4.33}, {"member": "e⁻ + Hf(CH2Ph)Cl3 → Hf(CH2Ph)Cl2⁻ (rearranged) + Cl (X = CH2Ph, benzyl)", "note": "Hf(CH2Ph)Cl3 has 1 further Hf–C contact at a bonding distance (2.53 Å). Hf(CH2Ph)Cl2⁻ has 2 new Hf–C contacts at a bonding distance (2.32, 2.35 Å). So this value isn't comparable with an intact ion's.", "ωB97M-V": 3.36, "PBE0-D3(BJ)": 3.4, "r²SCAN-D4": 3.53, "B2GP-PLYP-D3(BJ)": 3.42}, {"member": "e⁻ + Hf(CF3)Cl3 → Hf(CF3)Cl2⁻ + Cl (X = CF3, trifluoromethyl)", "note": "In ωB97M-V, Hf(CF3)Cl2⁻ is a mixture of spins (⟨S²⟩ is 0.27, against 0.00 for a pure singlet), and no energy is corrected for that.", "ωB97M-V": 3.77, "PBE0-D3(BJ)": 3.84, "r²SCAN-D4": 3.88, "B2GP-PLYP-D3(BJ)": 3.9}, {"member": "e⁻ + Hf(vinyl)Cl3 → Hf(vinyl)Cl2⁻ + Cl (X = vinyl, vinyl)", "ωB97M-V": 4.0, "PBE0-D3(BJ)": 3.92, "r²SCAN-D4": 3.98, "B2GP-PLYP-D3(BJ)": 3.96, "CCSD(T)": 3.84}, {"member": "e⁻ + HfPhCl3 → HfPhCl2⁻ + Cl (X = Ph)", "ωB97M-V": 4.31, "PBE0-D3(BJ)": 4.34, "r²SCAN-D4": 4.36, "B2GP-PLYP-D3(BJ)": 4.36}, {"member": "e⁻ + Hf(SiH3)Cl3 → Hf(SiH3)Cl2⁻ + Cl (X = SiH3, silyl)", "note": "The singlet of Hf(SiH3)Cl2⁻ lies too close to its triplet to be sure of its spin.", "ωB97M-V": 4.1, "PBE0-D3(BJ)": 3.99, "r²SCAN-D4": 4.05, "B2GP-PLYP-D3(BJ)": 4.2, "CCSD(T)": 4.07}, {"member": "e⁻ + Hf(SiMe3)Cl3 → Hf(SiMe3)Cl2⁻ + Cl (X = SiMe3, trimethylsilyl)", "note": "The singlet of Hf(SiMe3)Cl2⁻ lies too close to its triplet to be sure of its spin.", "ωB97M-V": 4.39, "PBE0-D3(BJ)": 4.31, "r²SCAN-D4": 4.36, "B2GP-PLYP-D3(BJ)": 4.49}, {"member": "e⁻ + Hf(SiCl3)Cl3 → Hf(SiCl3)Cl2⁻ + Cl (X = SiCl3, trichlorosilyl)", "ωB97M-V": 3.36, "PBE0-D3(BJ)": 3.26, "r²SCAN-D4": 3.32, "B2GP-PLYP-D3(BJ)": 3.47}, {"member": "e⁻ + Hf(GeH3)Cl3 → Hf(GeH3)Cl2⁻ + Cl (X = GeH3, germyl)", "note": "The methods disagree on the spin of Hf(GeH3)Cl2⁻: the triplet is lower in PBE0-D3(BJ) and r²SCAN-D4, by up to 0.06 eV. The relaxed Hf(GeH3)Cl2⁻ is taken as the singlet in every method. In ωB97M-V, Hf(GeH3)Cl2⁻ is a mixture of spins (⟨S²⟩ is 0.47, against 0.00 for a pure singlet), and no energy is corrected for that.", "ωB97M-V": 4.0, "PBE0-D3(BJ)": 3.99, "r²SCAN-D4": 4.02, "B2GP-PLYP-D3(BJ)": 4.12, "CCSD(T)": 3.97}, {"member": "e⁻ + HfFCl3 → HfFCl2⁻ + Cl (X = F)", "ωB97M-V": 3.92, "PBE0-D3(BJ)": 3.99, "r²SCAN-D4": 4.17, "B2GP-PLYP-D3(BJ)": 3.94, "CCSD(T)": 3.79}, {"member": "e⁻ + HfCl4 → HfCl3⁻ + Cl (X = Cl)", "ωB97M-V": 3.89, "PBE0-D3(BJ)": 3.98, "r²SCAN-D4": 4.14, "B2GP-PLYP-D3(BJ)": 3.92, "CCSD(T)": 3.75}, {"member": "e⁻ + HfCl3Br → HfCl2Br⁻ + Cl (X = Br)", "ωB97M-V": 3.86, "PBE0-D3(BJ)": 3.97, "r²SCAN-D4": 4.13, "B2GP-PLYP-D3(BJ)": 3.91, "CCSD(T)": 3.73}, {"member": "e⁻ + HfCl3I → HfCl2I⁻ + Cl (X = I)", "ωB97M-V": 3.83, "PBE0-D3(BJ)": 3.95, "r²SCAN-D4": 4.1, "B2GP-PLYP-D3(BJ)": 3.91, "CCSD(T)": 3.72}, {"member": "e⁻ + HfCl3(NCO) → HfCl2(NCO)⁻ + Cl (X = NCO, isocyanato)", "ωB97M-V": 3.91, "PBE0-D3(BJ)": 4.0, "r²SCAN-D4": 4.16, "B2GP-PLYP-D3(BJ)": 3.94, "CCSD(T)": 3.75}, {"member": "e⁻ + HfCl3(NH2) → HfCl2(NH2)⁻ + Cl (X = NH2, amido)", "ωB97M-V": 4.35, "PBE0-D3(BJ)": 4.39, "r²SCAN-D4": 4.53, "B2GP-PLYP-D3(BJ)": 4.33, "CCSD(T)": 4.15}, {"member": "e⁻ + HfCl3(NHMe) → HfCl2(NHMe)⁻ + Cl (X = NHMe, methylamido)", "ωB97M-V": 4.44, "PBE0-D3(BJ)": 4.48, "r²SCAN-D4": 4.61, "B2GP-PLYP-D3(BJ)": 4.44, "CCSD(T)": 4.25}, {"member": "e⁻ + HfCl3(NHtBu) → HfCl2(NHtBu)⁻ + Cl (X = NHtBu, tert-butylamido)", "ωB97M-V": 4.46, "PBE0-D3(BJ)": 4.5, "r²SCAN-D4": 4.6, "B2GP-PLYP-D3(BJ)": 4.46}, {"member": "e⁻ + HfCl3(NMe2) → HfCl2(NMe2)⁻ + Cl (X = NMe2, dimethylamido)", "ωB97M-V": 4.47, "PBE0-D3(BJ)": 4.52, "r²SCAN-D4": 4.65, "B2GP-PLYP-D3(BJ)": 4.49, "CCSD(T)": 4.3}, {"member": "e⁻ + HfCl3(NEtMe) → HfCl2(NEtMe)⁻ + Cl (X = NEtMe, ethylmethylamido)", "ωB97M-V": 4.51, "PBE0-D3(BJ)": 4.57, "r²SCAN-D4": 4.69, "B2GP-PLYP-D3(BJ)": 4.54}, {"member": "e⁻ + HfCl3(NEt2) → HfCl2(NEt2)⁻ + Cl (X = NEt2, diethylamido)", "ωB97M-V": 4.51, "PBE0-D3(BJ)": 4.57, "r²SCAN-D4": 4.7, "B2GP-PLYP-D3(BJ)": 4.54}, {"member": "e⁻ + HfCl3(NiPr2) → HfCl2(NiPr2)⁻ + Cl (X = NiPr2, diisopropylamido)", "ωB97M-V": 4.6, "PBE0-D3(BJ)": 4.65, "r²SCAN-D4": 4.76, "B2GP-PLYP-D3(BJ)": 4.64}, {"member": "e⁻ + HfCl3(NC4H8) → HfCl2(NC4H8)⁻ + Cl (X = NC4H8, pyrrolidino)", "ωB97M-V": 4.49, "PBE0-D3(BJ)": 4.55, "r²SCAN-D4": 4.66, "B2GP-PLYP-D3(BJ)": 4.51}, {"member": "e⁻ + HfCl3(NSi2H6) → HfCl2(NSi2H6)⁻ + Cl (X = NSi2H6, disilylamido)", "note": "HfCl3(NSi2H6) has 1 further Hf–Si contact at a bonding distance (2.94 Å).", "ωB97M-V": 3.93, "PBE0-D3(BJ)": 3.94, "r²SCAN-D4": 4.03, "B2GP-PLYP-D3(BJ)": 3.99, "CCSD(T)": 3.78}, {"member": "e⁻ + HfCl3(hmds) → HfCl2(hmds)⁻ + Cl (X = hmds, bis(trimethylsilyl)amido)", "ωB97M-V": 4.22, "PBE0-D3(BJ)": 4.3, "r²SCAN-D4": 4.37, "B2GP-PLYP-D3(BJ)": 4.28}, {"member": "e⁻ + HfCl3(OH) → HfCl2(OH)⁻ + Cl (X = OH, hydroxo)", "ωB97M-V": 4.23, "PBE0-D3(BJ)": 4.26, "r²SCAN-D4": 4.4, "B2GP-PLYP-D3(BJ)": 4.23, "CCSD(T)": 4.08}, {"member": "e⁻ + HfCl3(OMe) → HfCl2(OMe)⁻ + Cl (X = OMe, methoxo)", "ωB97M-V": 4.36, "PBE0-D3(BJ)": 4.4, "r²SCAN-D4": 4.54, "B2GP-PLYP-D3(BJ)": 4.37, "CCSD(T)": 4.2}, {"member": "e⁻ + HfCl3(OEt) → HfCl2(OEt)⁻ + Cl (X = OEt, ethoxo)", "ωB97M-V": 4.37, "PBE0-D3(BJ)": 4.42, "r²SCAN-D4": 4.55, "B2GP-PLYP-D3(BJ)": 4.39, "CCSD(T)": 4.21}, {"member": "e⁻ + HfCl3(OiPr) → HfCl2(OiPr)⁻ + Cl (X = OiPr, isopropoxo)", "ωB97M-V": 4.38, "PBE0-D3(BJ)": 4.44, "r²SCAN-D4": 4.56, "B2GP-PLYP-D3(BJ)": 4.41}, {"member": "e⁻ + HfCl3(OtBu) → HfCl2(OtBu)⁻ + Cl (X = OtBu, tert-butoxo)", "ωB97M-V": 4.39, "PBE0-D3(BJ)": 4.45, "r²SCAN-D4": 4.57, "B2GP-PLYP-D3(BJ)": 4.42}, {"member": "e⁻ + HfCl3(OCH2CF3) → HfCl2(OCH2CF3)⁻ + Cl (X = OCH2CF3, 2,2,2-trifluoroethoxo)", "ωB97M-V": 4.07, "PBE0-D3(BJ)": 4.14, "r²SCAN-D4": 4.28, "B2GP-PLYP-D3(BJ)": 4.1}, {"member": "e⁻ + HfCl3(OPh) → HfCl2(OPh)⁻ + Cl (X = OPh, phenoxo)", "ωB97M-V": 4.09, "PBE0-D3(BJ)": 4.15, "r²SCAN-D4": 4.28, "B2GP-PLYP-D3(BJ)": 4.12}, {"member": "e⁻ + HfCl3(OSiH3) → HfCl2(OSiH3)⁻ + Cl (X = OSiH3, siloxo)", "ωB97M-V": 4.11, "PBE0-D3(BJ)": 4.16, "r²SCAN-D4": 4.29, "B2GP-PLYP-D3(BJ)": 4.14, "CCSD(T)": 3.97}, {"member": "e⁻ + HfCl3(OSiMe3) → HfCl2(OSiMe3)⁻ + Cl (X = OSiMe3, trimethylsiloxo)", "ωB97M-V": 4.26, "PBE0-D3(BJ)": 4.35, "r²SCAN-D4": 4.46, "B2GP-PLYP-D3(BJ)": 4.29}, {"member": "e⁻ + HfCl3(SMe) → HfCl2(SMe)⁻ + Cl (X = SMe, methanethiolato)", "note": "The methods disagree on the spin of HfCl2(SMe)⁻: the triplet is lower in r²SCAN-D4, by up to 0.09 eV. The relaxed HfCl2(SMe)⁻ is taken as the singlet in every method.", "ωB97M-V": 4.2, "PBE0-D3(BJ)": 4.29, "r²SCAN-D4": 4.44, "B2GP-PLYP-D3(BJ)": 4.26, "CCSD(T)": 4.05}, {"member": "e⁻ + HfCl3(StBu) → HfCl2(StBu)⁻ + Cl (X = StBu, tert-butanethiolato)", "note": "The triplet of HfCl2(StBu)⁻ lies too close to its singlet to be sure of its spin. In ωB97M-V, HfCl2(StBu)⁻ is a mixture of spins (⟨S²⟩ is 0.32, against 0.00 for a pure singlet), and no energy is corrected for that.", "ωB97M-V": 4.21, "PBE0-D3(BJ)": 4.22, "r²SCAN-D4": 4.23, "B2GP-PLYP-D3(BJ)": 4.32}, {"member": "e⁻ + HfCl3(O2CH) → HfCl2(O2CH)⁻ + Cl (X = O2CH, formato)", "ωB97M-V": 3.99, "PBE0-D3(BJ)": 4.08, "r²SCAN-D4": 4.2, "B2GP-PLYP-D3(BJ)": 4.02, "CCSD(T)": 3.84}, {"member": "e⁻ + HfCl3(OAc) → HfCl2(OAc)⁻ + Cl (X = OAc, acetato)", "ωB97M-V": 4.12, "PBE0-D3(BJ)": 4.21, "r²SCAN-D4": 4.33, "B2GP-PLYP-D3(BJ)": 4.14, "CCSD(T)": 3.96}, {"member": "e⁻ + HfCl3(acac) → HfCl2(acac)⁻ + Cl (X = acac, acetylacetonato)", "note": "The triplet of HfCl2(acac)⁻ lies too close to its singlet to be sure of its spin.", "ωB97M-V": 3.64, "PBE0-D3(BJ)": 3.4, "r²SCAN-D4": 3.41, "B2GP-PLYP-D3(BJ)": 3.43}, {"member": "e⁻ + HfCl3(Me-amd) → HfCl2(Me-amd)⁻ + Cl (X = Me-amd, N,N'-dimethylacetamidinato)", "ωB97M-V": 4.68, "PBE0-D3(BJ)": 4.73, "r²SCAN-D4": 4.78, "B2GP-PLYP-D3(BJ)": 4.67}, {"member": "e⁻ + HfCl3(dmp) → HfCl2(dmp)⁻ + Cl (X = dmp, 3-dimethylaminopropyl)", "ωB97M-V": 4.85, "PBE0-D3(BJ)": 4.86, "r²SCAN-D4": 4.92, "B2GP-PLYP-D3(BJ)": 4.84}], "agreement": {"margin": 0.05, "all methods": {"on_each_member's_sign": {"agree": 47, "disagree": 0}, "on_each_pair's_order": {"agree": 850, "disagree": 46, "too_close_to_tell": 185}}, "PBE0-D3(BJ) against ωB97M-V": {"on_each_member's_sign": {"agree": 47, "disagree": 0}, "on_each_pair's_order": {"agree": 904, "disagree": 5, "too_close_to_tell": 172}, "mean_difference": 0.0368, "mean_absolute_difference_as_percent_of_the_mean_size": 1.5, "mean_absolute_difference_in_changes_between_members_as_percent_of_their_mean_size": 18.5}, "r²SCAN-D4 against ωB97M-V": {"on_each_member's_sign": {"agree": 47, "disagree": 0}, "on_each_pair's_order": {"agree": 892, "disagree": 29, "too_close_to_tell": 160}, "mean_difference": 0.141, "mean_absolute_difference_as_percent_of_the_mean_size": 3.7, "mean_absolute_difference_in_changes_between_members_as_percent_of_their_mean_size": 30.4}, "B2GP-PLYP-D3(BJ) against ωB97M-V": {"on_each_member's_sign": {"agree": 47, "disagree": 0}, "on_each_pair's_order": {"agree": 903, "disagree": 0, "too_close_to_tell": 178}, "mean_difference": 0.0304, "mean_absolute_difference_as_percent_of_the_mean_size": 1.0, "mean_absolute_difference_in_changes_between_members_as_percent_of_their_mean_size": 14.4}, "CCSD(T) against ωB97M-V": {"on_each_member's_sign": {"agree": 23, "disagree": 0}, "on_each_pair's_order": {"agree": 206, "disagree": 0, "too_close_to_tell": 47}, "mean_difference": -0.147, "mean_absolute_difference_as_percent_of_the_mean_size": 3.5, "mean_absolute_difference_in_changes_between_members_as_percent_of_their_mean_size": 16.2}}}]}